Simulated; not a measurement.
{"formula": "Tl2U2HfSe6", "space_group": "C2/m", "property": "magnetic ground state among collinear orders", "method": {"name": "r²SCAN+rVV10", "program": "dft", "known_error": "On compounds of Ce, Yb and the actinides in our tests, it told rightly whether a magnet has a net moment or is an antiferromagnet in 29 of 41, and gave moments to 30 of 43 that have no magnetic order. Its competing phases and elements may have used any of our builds. Put on one zero, their energies agreed within 0.13 meV per atom in nine of ten, but about one magnetic run in fifty ended in another state."}, "notes": ["The moments are spins alone, and a site's is that within a sphere whose radius is about 0.4 of its atom's shortest bond.", "The values with spin–orbit coupling rest on a further run, with no atom moved and the spins started along c. All the others leave it out. A small change in an actinide's spin doesn't show that the coupling matters little.", "A partly filled 5f shell has several states in r²SCAN, and a calculation can end in one that is up to 0.1 eV per atom above the lowest, with another gap and another ranking of the magnetic orders.", "The moments on uranium are the spins alone, without the orbital moment, which opposes the spin and is usually as large or larger. The real moments on uranium, and their order, may be quite different, or they may vanish.", "r²SCAN puts the filled 5f levels of uranium too high and the empty ones too low, so the real gap may be much wider than r²SCAN's.", "With spin–orbit coupling a gap in r²SCAN+rVV10 is usually too narrow, so it needn't be nearer the real one than the gap without."], "caution": "Some of these results are doubtful; see the notes after them.", "structure": {"cell": {"a": 7.105, "b": 12.203, "c": 8.078, "beta": 107.58}, "sites": [["Tl", "4g", 0, 0.1723, 0], ["U", "4h", 0, 0.3332, 0.5], ["Hf", "2c", 0, 0, 0.5], ["Se", "4i", 0.237, 0, 0.2928], ["Se", "8j", 0.2273, 0.1543, 0.7056]], "relaxed_in": "r²SCAN+rVV10", "starting_structure": "a calculated one from the Alexandria database"}, "values": {"magnetic_order": "ferromagnetic", "kind_of_order_is_decided_in_this_method": false, "net_moment_μB_per_formula_unit": 6.0, "magnetisation_T": 0.21, "site_moments_μB": {"U": 2.56, "Hf": 0.12}, "with_spin_orbit": {"sizes_of_spin_moments_μB": {"U": 2.41}, "net_spin_moment_μB_per_formula_unit": 5.76}, "without_it_on_the_same_k_points": {"sizes_of_spin_moments_μB": {"U": 2.56}, "net_spin_moment_μB_per_formula_unit": 6.0}, "list_of_orders_from_another_structure_or_filling": [{"order": "spins opposed in none of the U–U pairs at 4.08 Å, half at 4.10 Å and half at 8.03 Å", "energy_meV_per_magnetic_atom": -29}, {"order": "spins opposed in all of the U–U pairs at 4.08 Å, half at 4.10 Å and half at 8.03 Å", "energy_meV_per_magnetic_atom": -17.9}, {"order": "parallel spins", "energy_meV_per_magnetic_atom": 0}, {"order": "spins opposed in none of the U–U pairs at 4.08 Å, none at 4.10 Å and all at 8.03 Å", "energy_meV_per_magnetic_atom": 1.1}]}, "ground_state": {"method": "r²SCAN+rVV10", "program": "dft", "energy_above_hull_meV_per_atom": 44}, "notes_on_the_results": {"notes": ["By their coarse meshes of k-points, the list's energies can be several meV off.", "The magnetic order is undecided, since an order that lay near or below parallel spins in rougher runs has no final run on this structure. The values are for the lowest that has one.", "This is the lowest state found from 11 collinear starts. The list's distances and energies, per U, are from rougher runs with fewer k-points, on the structure to which parallel spins first relaxed. With the two compared states relaxed and with the full k-points, the best other state lies 15.3 meV per U higher. The list leaves out further states, from +8.4 up.", "Parallel spins gain 43 meV per U in another structure, to which an opposed order led. Much of that gain may come from another filling of the f orbitals, and not from the atoms' moves.", "Another order, which lay 17.9 meV per U below parallel spins in the rougher runs, has no final run on this state's structure. So their lead may be smaller.", "The list is from before parallel spins gained 43 meV per U, so its differences hold much of that gain, and aren't couplings of the spins."]}}